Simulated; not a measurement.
{"film": "hydrogenated amorphous silicon, with 10% H", "gas": "Xe", "method": "Plane-wave PAW DFT in VASP 6.6.1, at Γ, in fixed periodic cells with one neutral molecule or atom of the gas. The learned potential PET-MAD-S 1.6, with D3, proposed the sites and paths, and chose the optimiser's steps. Any structure here was then relaxed on r²SCAN+rVV10's own forces, with a cutoff of 400 eV and VASP's standard PAW datasets for most non-metals. Those settings also gave the vibrations, and leave multiple bonds such as N₂'s about 1% too long. Energies are single points at those structures, with more accurate datasets and a cutoff of 600 eV, in r²SCAN+rVV10, rev-vdW-DF2, PBE0-D3(BJ) and r²SCAN. The last lacks long-range dispersion, and any of them may prefer another site or path than the first's. Spin is assumed to be absent. Energies have no zero-point or thermal term, unless they say so.", "cells": "The film is modelled by 6 periodic cells, with no surface, which were chosen from 20 for a low energy, a wide gap and few dangling bonds. First learned NEP potentials quenched them from the melt at a median of about 20 K/ps and a chosen density, with springs against gas molecules, and the learned PET-MAD-S 1.6 annealed those. r²SCAN, in an earlier build of our DFT code, then aged each by keeping whichever of over 100 local disturbances lowered it, and r²SCAN+rVV10 relaxed it to zero stress. This case tried 5 of them, with their atoms relaxed again in VASP.", "check_against_measurements": "This case has no verdict of its own. r²SCAN+rVV10's medians, with zero-point energy, were compared with measurements by marks that were set beforehand. For He, Ne, H₂, O₂, Ar and N₂ in plain, melt-quenched amorphous SiO₂ they're 0.07 eV from silica glass's heats of solution on average, and five bind too strongly. That passes the mark of 0.1 eV, but is 64% of their mean size, so it shows little more than that they're small. SiO₂ of ordinary density that was built by bond switching does the same.", "known_errors": "These are in r²SCAN+rVV10, with percentages of the values' mean size. A case's cells scatter by 0.12 eV (33%) on average, as a standard deviation, so a median of five is itself rough. In cells of 22 films, nearly all of light elements, eight k-points, relaxing at the final settings, or single points in a second code (our DFT code) each moved the value by at most 0.006 eV (under 2%) on average, as did eight copies of the cell with one molecule, in the learned potential. A harder search from another seed found a site more than 0.05 eV lower in 1 of 30 cells, by 0.38 eV (57% of that one).", "film_alone": {"atoms_in_a_cell": {"H": 12, "Si": 108}, "density_g_per_cm3": 2.16, "median_gap_at_Γ_eV": {"r²SCAN+rVV10": 1.17, "rev-vdW-DF2": 1.01, "PBE0-D3(BJ)": 2.23, "r²SCAN": 1.18}}, "definitions": "A cell's energy of solution is that of moving one molecule or atom from the vacuum to the lowest site found in that cell, and is negative where it binds. The gas has to stay whole, with no new covalent bond, though it may bind to a metal's ion, and H₂O, NH₃, HF and H₂ to any cation. The potential relaxed it from dozens of starts in each cell, and r²SCAN+rVV10 from the lowest few of those. A real film also has rare sites that cells so small lack, which could hold the first of a gas more tightly. The gas's vibrations are harmonic, with the film held. One whose force constant is negative or under 0.05 eV/Å² is listed as soft, and is raised to that wherever it's used. The film's strain energy is that of its atoms as they stand, with the gas taken away, minus the relaxed film's. Two of the film's atoms count as bonded up to 0.33 Å beyond their covalent radii's sum, but not a metal to a metal, Si or Ge, nor two cations that only share an edge. A bond is listed as broken or made only if their distance also changes by more than 0.5 Å.", "cells_with_a_value": 5, "median_energy_of_solution_eV": {"r²SCAN+rVV10": 0.41, "rev-vdW-DF2": 0.37, "PBE0-D3(BJ)": 0.16, "r²SCAN": 0.8}, "methods_with_dispersion_agree": {"on_the_sign": true, "spread_eV": 0.25, "as_a_percent_of_r²SCAN+rVV10's": 61}, "r²SCAN+rVV10's_median_with_the_gas's_zero-point_energy_eV": 0.43, "by_cell": {"cell 1": {"energy_above_the_free_gas_eV": {"r²SCAN+rVV10": 0.41, "rev-vdW-DF2": 0.37, "PBE0-D3(BJ)": 0.16, "r²SCAN": 0.8}, "r²SCAN+rVV10": {"zero-point_energy_above_the_free_gas's_eV": 0.01, "gas's_wavenumbers_per_cm": [40, 70, 110], "nearest_contacts_Å": "Xe···H 2.60, Xe···H 2.67, Xe···H 2.90, Xe···Si 3.14, Xe···H 3.22, Xe···H 3.52", "gas's_Bader_charge": 0.03, "from_its_centre_to_the_untouched_film's_nearest_atom_Å": 2.34, "film's_largest_move_Å": "H 0.30", "film's_strain_energy_eV": 0.23, "film's_bonds_changed": "none", "film's_atoms_within_4_Å_of_that_centre": "H -2.27 -0.36 -1.21; H 0.15 -0.78 -2.55; H -2.42 -0.94 1.29; Si 2.40 1.12 1.68; H -0.38 -2.76 1.62; H 1.56 -3.10 -0.60; H 2.78 0.72 -2.14; Si 0.85 1.25 3.44; Si -0.69 -0.38 -3.70; Si 2.51 2.85 0.02; Si 3.35 -0.95 1.55; Si -3.70 -0.02 -1.04; Si -2.66 -0.65 2.73; Si -0.63 -0.53 3.85; Si -1.65 3.31 -1.43; Si 0.15 -2.59 3.01"}}, "cell 2": {"energy_above_the_free_gas_eV": {"r²SCAN+rVV10": 1.45, "rev-vdW-DF2": 1.22, "PBE0-D3(BJ)": 1.01, "r²SCAN": 1.86}, "r²SCAN+rVV10": {"zero-point_energy_above_the_free_gas's_eV": 0.02, "gas's_wavenumbers_per_cm": [50, 100, 130], "nearest_contacts_Å": "Xe···Si 3.05, Xe···Si 3.14, Xe···Si 3.28, Xe···Si 3.29, Xe···Si 3.33, Xe···Si 3.35", "gas's_Bader_charge": -0.02, "from_its_centre_to_the_untouched_film's_nearest_atom_Å": 2.82, "film's_largest_move_Å": "Si 0.23", "film's_strain_energy_eV": 0.34, "film's_bonds_changed": "none", "film's_atoms_within_4_Å_of_that_centre": "Si 0.22 -3.04 0.14; Si -1.23 2.80 -0.72; Si -2.41 1.06 -1.95; Si 2.86 1.61 0.13; Si 1.15 3.06 -0.67; Si -0.95 -2.43 2.11; Si 2.37 0.98 2.35; Si 2.55 -2.44 0.00; Si -2.51 -0.61 2.43; Si -3.19 -1.15 -1.23; Si -1.59 -2.94 -1.45; Si 3.60 -0.46 -0.92; Si -0.63 1.09 -3.58; Si 0.44 2.29 3.00; Si -1.90 1.67 2.90"}}, "cell 3": {"energy_above_the_free_gas_eV": {"r²SCAN+rVV10": -0.2, "rev-vdW-DF2": -0.23, "PBE0-D3(BJ)": -0.37, "r²SCAN": 0.21}, "r²SCAN+rVV10": {"zero-point_energy_above_the_free_gas's_eV": 0.01, "gas's_wavenumbers_per_cm": [40, 60, 80], "nearest_contacts_Å": "Xe···H 2.72, Xe···H 2.89, Xe···H 3.21, Xe···H 3.34, Xe···H 3.48, Xe···H 3.50", "gas's_Bader_charge": 0.01, "from_its_centre_to_the_untouched_film's_nearest_atom_Å": 2.55, "film's_largest_move_Å": "H 0.19", "film's_strain_energy_eV": 0.07, "film's_bonds_changed": "none", "film's_atoms_within_4_Å_of_that_centre": "H -0.64 -2.50 0.85; H -2.06 0.66 1.92; H -0.40 -1.59 -2.76; H 1.50 -2.24 1.97; H -2.17 -2.16 -1.67; H -2.93 -1.10 1.57; Si 2.75 1.43 -1.64; Si 0.43 2.39 2.89; Si 0.96 2.48 -2.71; H -3.74 0.65 0.33; Si -1.34 2.96 -2.08; Si -0.70 -0.56 -3.79; Si 2.91 -2.14 1.48; Si -1.90 1.73 2.94"}}, "cell 4": {"energy_above_the_free_gas_eV": {"r²SCAN+rVV10": 0.63, "rev-vdW-DF2": 0.56, "PBE0-D3(BJ)": 0.35, "r²SCAN": 1.01}, "r²SCAN+rVV10": {"zero-point_energy_above_the_free_gas's_eV": 0.01, "gas's_wavenumbers_per_cm": [60, 70, 110], "nearest_contacts_Å": "Xe···H 2.62, Xe···H 2.87, Xe···H 2.87, Xe···H 3.04, Xe···Si 3.37, Xe···Si 3.50", "gas's_Bader_charge": 0.01, "from_its_centre_to_the_untouched_film's_nearest_atom_Å": 2.13, "film's_largest_move_Å": "H 0.49", "film's_strain_energy_eV": 0.29, "film's_bonds_changed": "none", "film's_atoms_within_4_Å_of_that_centre": "H 0.90 0.98 -2.26; H -2.14 0.77 -1.75; H -2.14 -1.44 1.27; H 2.72 -0.45 1.27; Si -1.86 -0.93 2.65; Si 1.01 -0.02 -3.35; Si -0.14 2.73 2.22; Si 0.66 3.53 0.01; Si 2.33 -0.34 2.71; Si 0.36 -1.47 3.28; Si 0.83 -2.32 -2.65; Si 1.13 -3.47 -0.40; H -2.27 -2.92 -0.72; H 3.27 1.82 -0.68; Si -2.01 1.35 3.03"}}, "cell 5": {"energy_above_the_free_gas_eV": {"r²SCAN+rVV10": -0.02, "rev-vdW-DF2": -0.07, "PBE0-D3(BJ)": -0.23, "r²SCAN": 0.38}, "r²SCAN+rVV10": {"zero-point_energy_above_the_free_gas's_eV": 0.01, "gas's_wavenumbers_per_cm": [40, 60, 80], "nearest_contacts_Å": "Xe···H 2.77, Xe···H 2.87, Xe···H 2.88, Xe···H 2.90, Xe···H 3.19, Xe···H 3.35", "gas's_Bader_charge": 0.02, "from_its_centre_to_the_untouched_film's_nearest_atom_Å": 2.47, "film's_largest_move_Å": "H 0.34", "film's_strain_energy_eV": 0.15, "film's_bonds_changed": "none", "film's_atoms_within_4_Å_of_that_centre": "H -2.25 -1.61 0.01; H 2.78 0.56 0.43; H 0.34 -2.11 1.93; H 0.31 2.80 0.72; H 2.78 -1.18 1.03; H -0.18 1.68 2.89; H -2.64 2.16 0.99; H -1.97 -1.13 2.78; Si 0.81 -1.74 -3.18; Si -3.44 -1.44 -0.86; Si 0.30 3.82 -0.37; Si 3.41 1.82 -0.03; Si -0.68 1.97 -3.37"}}}, "run_times": ["r²SCAN+rVV10 relaxation and vibrations of the free gas, in VASP (1 atoms): 48 s on 16 vCPUs (AMD EPYC).", "single points in r²SCAN+rVV10, then rev-vdW-DF2, then r²SCAN, then PBE0-D3(BJ), in VASP, 16 runs (1 to 121 atoms): 169 to 4,057 s each on 16 vCPUs (AMD EPYC, Intel Xeon).", "r²SCAN+rVV10 relaxation of the film alone, in VASP, 10 runs (120 atoms): 241 to 1,748 s each on 16 vCPUs (AMD EPYC, Intel Xeon).", "the search for sites and paths with the learned potential PET-MAD-S 1.6, 5 runs (121 atoms): 1,402 to 11,424 s each on 16 vCPUs (AMD EPYC).", "r²SCAN+rVV10 relaxation of the gas at a site, in VASP, 11 runs (121 atoms): 238 to 722 s each on 16 vCPUs (AMD EPYC, Intel Xeon).", "r²SCAN+rVV10 search for the saddle at a top, in VASP, 55 runs (121 atoms): 475 to 7,730 s each on 16 vCPUs (AMD EPYC, Intel Xeon).", "r²SCAN+rVV10 relaxations from both sides of the highest top, in VASP, 5 runs (121 atoms): 2,292 to 3,367 s each on 16 vCPUs (AMD EPYC, Intel Xeon).", "single points in r²SCAN+rVV10, in VASP, 10 runs (120 atoms): 309 to 651 s each on 16 vCPUs (AMD EPYC, Intel Xeon).", "r²SCAN+rVV10 vibrations of the gas in the held film, in VASP, 10 runs (121 atoms): 558 to 1,660 s each on 16 vCPUs (AMD EPYC, Intel Xeon)."]}